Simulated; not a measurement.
{"formula": "MgBe2Se3", "space_group": "Cc", "property": "spin–orbit splittings at the band edges", "method": {"name": "r²SCAN with spin–orbit coupling", "program": "dft", "known_error": "In our tests on 11 semiconductors with no atom heavier than tellurium, r²SCAN's split-off energies were typically 5% under the measured ones (in Carrier and Wei, arXiv:cond-mat/0403409), while its gaps are usually too narrow, and its spin splittings have had only one test against measurement (Sakano et al., arXiv:1205.3005)."}, "notes": ["The bands, and so the gap, were made self-consistent with spin–orbit coupling, with no atom moved.", "Coordinates of k are in the reciprocal axes of the conventional cell.", "The remaining notes are on the crystal's structure and ground state.", "The gap in r²SCAN is typically 20 to 30% too narrow, by our tests."], "structure": {"cell": {"a": 6.624, "b": 11.589, "c": 6.565, "beta": 108.44}, "sites": [["Mg", "4a", 0, 0.0877, 0], ["Be", "4a", 0.0024, 0.4167, 0.9946], ["Be", "4a", 0.4961, 0.2431, 0.9937], ["Se", "4a", 0.3549, 0.3986, 0.0964], ["Se", "4a", 0.3594, 0.2315, 0.6274], ["Se", "4a", 0.4054, 0.0803, 0.1305]], "relaxed_in": "r²SCAN", "starting_structure": "a calculated one from the Alexandria database"}, "values": {"r²SCAN_gap_without_the_coupling_eV": 3.18, "r²SCAN_gap_with_the_coupling_eV": 3.06, "valence_top_at": "Γ", "conduction_bottom_at": "zone-boundary point k = (0, 1, 0)", "valence_split_off_energy_eV": 0.41, "valence_spin_splitting_meV": 0, "valence_spin_splitting_coefficient_α_eV_Å": 0.06, "conduction_spin_splitting_meV": 0, "conduction_spin_splitting_coefficient_α_eV_Å": "under 0.05"}, "ground_state": {"method": "r²SCAN", "program": "dft", "energy_above_hull_meV_per_atom": 51, "magnetic_order": "none"}, "notes_on_the_results": {"notes": ["Without the coupling, the valence edge at Γ has three levels within 82 meV. With it, the second pair of levels there lies 51 meV lower than the first, and the third 438 meV lower. That fits one threefold level which the crystal field has split, with a split-off energy of 408 meV, though the levels' orbitals weren't examined.", "Without the coupling, the conduction edge isn't a threefold level that lies clear of the other bands, so it gets no split-off energy.", "Spins at the valence edge: the band's two branches lie within 1 meV of each other. Near Γ they part by 2αk, with a linear coefficient α of 0.06 eV Å across [1 0 −1] and next to nothing along it. The spins mix Rashba's pattern with Dresselhaus's. Their component along any one axis makes up at most 87% of their squared length, with each direction of k weighted by its splitting squared. By the same measure, Rashba's pattern makes up 71%. But the spin–orbit field that splits the branches keeps less to one axis than the spins do, since they follow it more fully along some axes than along others. The field's share, which is the largest α² over the sum of α² along α's three principal axes, is 77%, and counts as the overall share.", "Spins at the conduction edge: the band's two branches lie within 1 meV of each other. Near the zone-boundary point k = (0, 1, 0) they have no splitting that is linear in k, or one with a coefficient under 0.05 eV Å."]}, "run_times": {"this_property": ["r²SCAN+SOC single point with band energies (12 atoms, 36 k-points, with a search for the band edges over many further k-points): 40 s on 16 vCPUs (AMD EPYC)."]}}